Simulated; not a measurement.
{"formula": "Zr6RhGa2", "space_group": "P-62m", "property": "Bader charges", "method": {"name": "r²SCAN, with Bader's analysis of the density", "program": "our DFT code", "known_error": "In our tests on over 100 crystals, our DFT code's and VASP's mean charges of an element differed by 0.01 e in the median, and by about 0.3 e at most, in perchlorates, where our DFT code's match a calculation with all the electrons."}, "notes": ["Sites are numbered by element in the order of the structure's list, and are given only where an element's atoms differ by 0.05 e or more.", "A Bader charge is not an oxidation state: in a salt it's usually smaller, and in an alloy it also counts how the atoms share the space.", "Our own script averages the atoms' charges, and gives any maximum of the density on a bond between two like atoms of a non-metal or metalloid to those atoms.", "Electrons between the atoms, as in an electride, count as an atom's unless the density has a maximum there."], "structure": {"cell": {"a": 7.906, "c": 3.383}, "sites": [["Zr", "3f", 0.4056, 0, 0], ["Zr", "3g", 0.7402, 0, 0.5], ["Rh", "1a", 0, 0, 0], ["Ga", "2d", "1/3", "2/3", 0.5]], "relaxed_in": "r²SCAN", "starting_structure": "a calculated one from the Alexandria database"}, "values": {"mean_charges_e": {"Zr": 0.92, "Rh": -2.25, "Ga": -1.65}, "charges_of_unlike_sites_e": {"Zr1": 0.89, "Zr2": 0.96}, "mean_basin_volumes_Å3": {"Zr": 18.1, "Rh": 25.0, "Ga": 24.6}}, "ground_state": {"method": "r²SCAN", "program": "our DFT code", "energy_above_hull_meV_per_atom": 12, "magnetic_order": "none"}, "run_times": {"this_property": ["Our DFT code, r²SCAN single point with Bader charges (9 atoms, 735 k-points): 38 s on 4 vCPUs (AMD EPYC)."]}}